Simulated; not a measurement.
{"formula": "KGeF6", "space_group": "R-3m", "property": "relaxed structure and formation energy", "method": {"name": "r²SCAN", "program": "dft", "known_error": "On oxides and halides in our tests, it missed measured formation enthalpies by 0.07 eV per atom and volumes by 1% on average. Its competing phases and elements may have used any of our builds. Put on one zero, their energies agreed within 0.13 meV per atom in nine of ten, but about one magnetic run in fifty ended in another state."}, "notes": ["A learned potential took the relaxation's first steps, and DFT finished it. No distortion of lower symmetry was looked for, except any that an order of spins or orbitals brings, so the crystal may be unstable against one.", "The hull is built from a list of measured and predicted phases of these elements, in the same method. Most of those were relaxed by a learned potential and then loosely by DFT, which in a few left the potential's cell as it was.", "The formation energy is relative to bcc K, diamond Ge and F₂ molecules.", "Our list of phases has no other structure of this formula, so none was compared.", "r²SCAN can give a metal moments that are too large, or that the real one lacks, and can choose the wrong order."], "caution": "Some of these results are doubtful; see the notes after them.", "structure": {"cell": {"a": 7.291, "c": 7.284}, "sites": [["K", "3a", 0, 0, 0], ["Ge", "3b", 0, 0, 0.5], ["F", "18h", 0.1148, 0.8852, 0.6456]], "relaxed_in": "r²SCAN", "before_relaxation": {"source": "a calculated one from the Alexandria database", "space_group": "R-3m", "cell": {"a": 7.488, "c": 7.495}, "sites": [["K", "3a", 0, 0, 0], ["Ge", "3b", 0, 0, 0.5], ["F", "18h", 0.1136, 0.8864, 0.6439]]}}, "values": {"formation_energy_eV_per_atom": -2.422, "energy_above_hull_meV_per_atom": 91, "cohesive_energy_eV_per_atom": 3.67, "band_gap_eV": 0.0, "states_at_fermi_level_per_eV_per_atom": 0.6, "unenhanced_sommerfeld_coefficient_mJ_per_K2_per_mol_of_atoms": 1.42, "density_g_per_cm3": 3.35, "volume_Å3_per_atom": 13.97, "magnetic_order": "ferromagnetic", "kind_of_order_is_decided_in_this_method": false, "net_moment_μB_per_formula_unit": 1.0, "dimensions_of_bonding": 3, "is_polar": false, "nearest_neighbours_Å": {"Ge–F": 1.8, "K–F": 2.76}, "neighbours": {"K": "12 F (6 at 2.76 and 6 at 2.96 Å)", "Ge": "6 F at 1.80 Å [GeF₆ octahedron]", "F": "1 Ge at 1.80 Å and 2 K at 2.76 and 2.96 Å"}, "shortest_distances_of_other_pairs_Å": {"K–Ge": 3.64}, "lowest_mixture_of_other_formulas": [{"formula": "KGeF5", "space_group": "P2_12_12_1", "share_of_atoms": 0.875, "formation_energy_eV_per_atom": -2.865, "structure_is_by_analogy": true}, {"formula": "F2", "space_group": "C2/c", "share_of_atoms": 0.125, "formation_energy_eV_per_atom": -0.048, "structure_is_from": "the Materials Project"}], "energy_above_that_mixture_meV_per_atom": 91}, "notes_on_the_results": {"notes": ["The states at the Fermi level are averaged over about 0.1 eV. Its bands overlap so little that this average may be what gives it most of them, so they and the Sommerfeld coefficient are only rough.", "A rougher run with slight opposed spins ended close enough in energy to parallel spins that those may not be the lowest, so the kind of order isn't decided.", "Any gap is under 0.05 eV, as the valence and conduction bands touch or nearly do. They are at most 0.02 eV apart. The crystal's carriers and moments are those of holes in its anions' p bands. A functional without exact exchange spreads such holes too far, and so can a hybrid on the same symmetric structure. A real crystal would probably trap them, on single anions or in bonds between two, and not be a magnetic metal."]}, "run_times": {"relaxation_and_ground_state": ["The learned potential PET-MAD, first guess at the structure, which DFT may not use (8 atoms): 10 s on 4 vCPUs (Intel Xeon).", "r²SCAN single point, 10 runs: from 7 s (8 atoms, 250 k-points, light settings) to 32 s (8 atoms, 250 k-points, spin-polarised, light settings) on 4 vCPUs (Intel Xeon), summing to 2.8 min.", "r²SCAN single point, 2 runs (spin-polarised): 11 s (8 atoms, 10×10×10 k-mesh) and 49 s (32 atoms, 128 k-points, light settings) on 16 vCPUs (Intel Xeon).", "r²SCAN relaxation (8 atoms, 325 k-points, spin-polarised, 5 steps): 11 s on 16 vCPUs (Intel Xeon).", "r²SCAN single point with band energies, 2 runs (8 atoms, 10×10×10 k-mesh, spin-polarised): 9 s (bands at 3 k-points) and 20 s (bands at 226 k-points) on 16 vCPUs (Intel Xeon).", "Together these used 39 vCPU-minutes."]}}